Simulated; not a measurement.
{"series": "H replaced by F (1/3 for each (1×1) cell), on H-ended (111) faces of the class: group IV", "what_changes": "the material, and with it the slab's cell and thickness", "about": "These values are gathered from the members' own records, and the series may have further members that aren't given here. A pair of members is compared in the methods that have both. The methods disagree on it if two put it in opposite orders, each by more than any stated margin, and it's otherwise too close to tell if one is within that margin. Signs are counted likewise. A percentage is null where the mean size is within the margin. Agreement between methods doesn't show that they're right.", "quantities": [{"quantity": "the mean energy of H(surface) + HF(g) → F(surface) + H₂(g), in eV", "methods_and_checks": ["r²SCAN+rVV10, on the lowest structures that a search on learned potentials and DFT's relaxations found. A mean or a change counts from the starting surface. RPBE, rev-vdW-DF2 and HSE06 are single points on the r²SCAN+rVV10 structures and lattice, and of those only rev-vdW-DF2 has dispersion. The cell keeps the untreated lattice, so a modified layer can be strained. Energies have no zero-point, thermal or spin–orbit terms, and none is a barrier. Against measurements, r²SCAN+rVV10 overbound atoms on metals by a mean 12% of their bonds (28% for halogens), where RPBE erred by 5%, and its shifts of levels were off by 38%. Both missed our marks. No binding energy was checked on a semiconductor."], "members": [{"member": "Ge(111), with one H on each top Ge atom, at 2.4 per nm²", "note": "The added atoms lie on the surface, and break none of its back bonds.", "r²SCAN+rVV10": -0.4, "RPBE": -0.32, "rev-vdW-DF2": -0.41, "HSE06": -0.2}, {"member": "Si(111), with one H on each top Si atom, at 2.6 per nm²", "note": "The added atoms lie on the surface, and break none of its back bonds.", "r²SCAN+rVV10": -1.02, "RPBE": -0.84, "rev-vdW-DF2": -0.98, "HSE06": -0.82}], "agreement": {"margin": 0.03, "all methods": {"on_each_member's_sign": {"agree": 2, "disagree": 0}, "on_each_pair's_order": {"agree": 1, "disagree": 0}}, "RPBE against r²SCAN+rVV10": {"on_each_member's_sign": {"agree": 2, "disagree": 0}, "on_each_pair's_order": {"agree": 1, "disagree": 0}, "mean_difference": 0.13, "mean_absolute_difference_as_percent_of_the_mean_size": 18.3, "mean_absolute_difference_in_changes_between_members_as_percent_of_their_mean_size": 16.1}, "rev-vdW-DF2 against r²SCAN+rVV10": {"on_each_member's_sign": {"agree": 2, "disagree": 0}, "on_each_pair's_order": {"agree": 1, "disagree": 0}, "mean_difference": 0.015, "mean_absolute_difference_as_percent_of_the_mean_size": 3.5, "mean_absolute_difference_in_changes_between_members_as_percent_of_their_mean_size": 8.1}, "HSE06 against r²SCAN+rVV10": {"on_each_member's_sign": {"agree": 2, "disagree": 0}, "on_each_pair's_order": {"agree": 1, "disagree": 0}, "mean_difference": 0.2, "mean_absolute_difference_as_percent_of_the_mean_size": 28.2, "mean_absolute_difference_in_changes_between_members_as_percent_of_their_mean_size": 0.0}}}, {"quantity": "the rise of the vacuum level over the slab's inside, in eV", "methods_and_checks": ["r²SCAN+rVV10, on the lowest structures that a search on learned potentials and DFT's relaxations found. A mean or a change counts from the starting surface. RPBE, rev-vdW-DF2 and HSE06 are single points on the r²SCAN+rVV10 structures and lattice, and of those only rev-vdW-DF2 has dispersion. The cell keeps the untreated lattice, so a modified layer can be strained. Energies have no zero-point, thermal or spin–orbit terms, and none is a barrier. Against measurements, r²SCAN+rVV10 overbound atoms on metals by a mean 12% of their bonds (28% for halogens), where RPBE erred by 5%, and its shifts of levels were off by 38%. Both missed our marks. No binding energy was checked on a semiconductor."], "members": [{"member": "Ge(111), with one H on each top Ge atom, at 2.4 per nm²", "r²SCAN+rVV10": 0.92, "RPBE": 0.86, "rev-vdW-DF2": 0.88, "HSE06": 0.96}, {"member": "Si(111), with one H on each top Si atom, at 2.6 per nm²", "r²SCAN+rVV10": 0.62, "RPBE": 0.58, "rev-vdW-DF2": 0.6, "HSE06": 0.66}], "agreement": {"margin": 0.03, "all methods": {"on_each_member's_sign": {"agree": 2, "disagree": 0}, "on_each_pair's_order": {"agree": 1, "disagree": 0}}, "RPBE against r²SCAN+rVV10": {"on_each_member's_sign": {"agree": 2, "disagree": 0}, "on_each_pair's_order": {"agree": 1, "disagree": 0}, "mean_difference": -0.05, "mean_absolute_difference_as_percent_of_the_mean_size": 6.5, "mean_absolute_difference_in_changes_between_members_as_percent_of_their_mean_size": 6.7}, "rev-vdW-DF2 against r²SCAN+rVV10": {"on_each_member's_sign": {"agree": 2, "disagree": 0}, "on_each_pair's_order": {"agree": 1, "disagree": 0}, "mean_difference": -0.03, "mean_absolute_difference_as_percent_of_the_mean_size": 3.9, "mean_absolute_difference_in_changes_between_members_as_percent_of_their_mean_size": 6.7}, "HSE06 against r²SCAN+rVV10": {"on_each_member's_sign": {"agree": 2, "disagree": 0}, "on_each_pair's_order": {"agree": 1, "disagree": 0}, "mean_difference": 0.04, "mean_absolute_difference_as_percent_of_the_mean_size": 5.2, "mean_absolute_difference_in_changes_between_members_as_percent_of_their_mean_size": 0.0}}}]}